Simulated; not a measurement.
{"formula": "Ca3Ag4Zn2", "space_group": "C2/m", "property": "plasma frequency and Fermi velocity", "method": {"name": "r²SCAN", "program": "The DFT code and BoltzTraP2 26.3.1", "known_error": "In our tests on 28 metals, its plasma frequencies missed the measured ones by 13% in the median and were mostly too high, most of all in the magnets Fe and FeSn, at 1.7 and 2.6 times the measured."}, "notes": ["BoltzTraP2 interpolated the bands from 2046 irreducible k-points. The sums over the Fermi surface are at 300 K, without spin–orbit coupling. The plasma frequency is Drude's, unscreened. All electrons are taken to have one mean free path λ, which isn't calculated. Correlations that make electrons heavier are left out."], "values": {"plasma_frequency_eV": 4.74, "rms_fermi_velocity_1e5_m_per_s": 6.33, "resistivity_times_mean_free_path_1e-16_ohm_m2": 15.1, "lowest_plasma_frequency_eV": 3.77, "highest_plasma_frequency_eV": 5.55, "resistivity_times_mean_free_path_along_best_axis_1e-16_ohm_m2": 11.3, "resistivity_times_mean_free_path_along_worst_axis_1e-16_ohm_m2": 22.1}, "structure": {"cell": {"a": 10.808, "b": 4.629, "c": 8.78, "beta": 111.64}, "sites": [["Ca", "2a", 0, 0, 0], ["Ca", "4i", 0.3575, 0, 0.313], ["Ag", "4i", 0.0908, 0, 0.416], ["Ag", "4i", 0.2765, 0, 0.9293], ["Zn", "4i", 0.3436, 0, 0.6738]], "relaxed_in": "r²SCAN", "starting_structure": "a calculated one from the Alexandria database"}, "ground_state": {"method": "r²SCAN", "program": "dft", "energy_above_hull_meV_per_atom": 21, "magnetic_order": "none"}, "notes_on_the_results": {"notes": ["The plasma frequency is 5.55 eV along b, 4.72 at 12° from c and 3.77 at 12° from the normal to the bc plane, with a root mean square of 4.74. On their own k-mesh, these sums have 0.49 states per eV and atom at the Fermi level.", "The resistivity times λ is 11.3 × 10⁻¹⁶ Ω m² along b, 15.6 at 14° from c and 22.1 at 14° from the normal to the bc plane, with a harmonic mean of 15.1."]}, "run_times": {"this_property": ["r²SCAN single point with band energies, 8 runs (9 atoms, 240 k-points): from 12 s (bands at 116 k-points) to 30 s (bands at 1,023 k-points) on 16 vCPUs (AMD EPYC), summing to 2.9 min.", "BoltzTraP2, band interpolation and Boltzmann transport, 4 runs (9 atoms, 6 bands): from 6 s (116 irreducible k-points) to 26 s (2,046 irreducible k-points) on 4 vCPUs (AMD EPYC), summing to 49 s.", "Together these used 50 vCPU-minutes."]}}